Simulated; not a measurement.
{"formula": "La4BiSbTe2", "space_group": "P2/m", "property": "optical response and colour of a metal", "method": {"name": "r²SCAN+rVV10", "program": "dft", "known_error": "In our tests on 21 metals, its reflectance near 633 nm missed the measured one by 4 percentage points in the median, but by 19 to 28 in copper, TiN and AuAl₂, and in an earlier test by 38 in VN."}, "notes": ["The spectrum is that of independent particles, without local fields or spin–orbit coupling. The free electrons' damping isn't calculated, but taken as 0.1 eV. The transitions between bands are smeared by 0.1 eV, and their lifetimes, which would smooth peaks and dips, are left out.", "A reflectance is a flat surface's at normal incidence, and the colour is that of its mirror reflection in daylight. They and ε are means over polarisations. The film is free-standing and has that mean ε, and the sunlight is AM1.5G. The sphere is far smaller than the wavelength, and a value for a range is a mean over photon energy.", "r²SCAN+rVV10 misplaces the f levels of La, so the transitions from or to them are unreliable.", "The lowest plasmon is taken as the first energy at which ε₁ rises through zero with an ε₂ under 2, or under 5 if that zero is sharp. The strongest peak of energy loss can lie far higher."], "values": {"unscreened_plasma_energy_of_free_electrons_eV": 3.76, "least_unscreened_plasma_energy_over_polarisations_eV": 3.68, "polarisation_of_plasmon_and_onset": "none, as they are those of the mean ε", "lowest_plasmon_eV": 1.2, "interband_onset_eV": null, "width_of_clear_window_above_plasmon_eV": 0.23, "reflectance_percent": {"450 nm": 34, "550 nm": 31, "633 nm": 29, "650 nm": 29}, "permittivity_at_633_nm": {"ε1": 8.6, "ε2": 5.6}, "interband_ε2": {"0.5 eV": 1.6, "0.75 eV": 0.54, "1 eV": 0.31, "1.25 eV": 0.46, "1.5 eV": 1.3, "2 eV": 5.7, "3 eV": 8.9, "5 eV": 9.7}, "colour_CIELAB": {"L*": 63, "a*": -1, "b*": -3, "C*": 4}, "sunlight_absorbed_by_an_opaque_piece_percent": 62, "daylight_through_a_10_nm_film_percent": 49, "width_of_hyperbolic_range_eV": 0.0, "absorption_of_a_small_sphere_in_water_um2_per_um3": {"400 to 700 nm": 11, "700 to 1350 nm": 14}, "mean_interband_ε2_from_800_to_2500_nm": 0.67}, "structure": {"cell": {"a": 7.965, "b": 4.617, "c": 8.007, "beta": 109.53}, "sites": [["La", "2m", 0.2438, 0, 0.7448], ["La", "2n", 0.246, 0.5, 0.2519], ["Bi", "1a", 0, 0, 0], ["Sb", "1f", 0, 0.5, 0.5], ["Te", "1e", 0.5, 0.5, 0], ["Te", "1g", 0.5, 0, 0.5]], "relaxed_in": "r²SCAN+rVV10", "starting_structure": "a calculated one from the Alexandria database"}, "ground_state": {"method": "r²SCAN+rVV10", "program": "dft", "energy_above_hull_meV_per_atom": 2, "magnetic_order": "none"}, "notes_on_the_results": {"notes": ["The free electrons' plasma energy is 3.76 eV (3.9 nearly perpendicular to the bc plane, 3.7 at 5° from c and 3.7 along b). With the transitions between bands, the lowest plasmon lies at 1.20 eV, where the mean ε₁ rises through zero and ε₂, with the free electrons' part, is 1.2.", "Up to 8 eV, the mean ε₂ of the transitions between bands has a local peak of 10 at 3.8 eV. It is already over 1 at 0.3 eV, the lowest energy that is looked at, so no onset is given. But it falls under 1 higher up. Counting only energies below 5 eV, it stays there longest from 0.60 eV, and that stretch ends at 1.42 eV. It stays under 1 from the plasmon up to 1.42 eV, which is a clear window of 0.23 eV.", "Between 0.5 and 5 eV, a small sphere of it in water absorbs with its most prominent peak at 1.06 eV, where its cross-section for each volume is 76 μm² per μm³ and ε is −3.5 + 1.4i for the polarisation that absorbs most. The sphere's plasmon needs ε₁ near −3.5 and a small ε₂.", "From 5.79 eV to 5.92 eV, ε₁ is negative for one polarisation and positive for another, and that is the widest of several such stretches. But to count as hyperbolic it has to be larger in size than ε₂ in both, and no such range is 0.05 eV wide. Within that stretch it comes nearest at 5.84 eV, where ε is −0.63 + 8.5i along b and 0.24 + 7.6i perpendicular to the bc plane."]}, "run_times": {"this_property": ["r²SCAN+rVV10 single point with independent-particle optics (8 atoms, 240 k-points, 122 empty bands, k·p interpolation between the k-points): 39 min on 16 vCPUs (AMD EPYC)."]}}